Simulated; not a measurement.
{"property": "capture of carriers at a defect's level", "host": "monoclinic HfO₂", "formula": "HfO2", "space_group": "P2_1/c", "defect": "N on a site of O next to S on a site of O", "symbol": "N_O–S_O", "level": "(0/-1)", "lies_on": "site 1 of O's 2 kinds (4 Hf at a mean 2.20 Å in the crystal) and site 2 of O's 2 kinds (3 Hf at a mean 2.08 Å in the crystal)", "method": "Every value is calculated by DFT, and not measured, in our plane-wave PAW DFT code. Each is under its method's name: the screened hybrid HSE06; DD-r²SCAN, which is r²SCAN with a share of 1/ε∞ = 0.22 of unscreened exact exchange; the middle-range hybrid HISS; or plain r²SCAN, whose gap is too narrow. The cell has 144 sites, on r²SCAN's lattice, with one mean-value k-point and smooth cutoffs centred on 510 eV (HSE06 and HISS) and 540 eV (DD-r²SCAN and r²SCAN). Each charge's start came from a search of many sites, shapes and spins in r²SCAN and HSE06, on an earlier build. HSE06 relaxed those starts. To find two states that a downhill path joins, one charge's structure is then given the other charge and relaxed. Each method relaxed both states at those spins, and followed each along the line through the minima, with closed shells kept unpolarised. Lower electronic states were searched for at both minima's structures, and not at the other points. The points take a looser SCF tolerance than the default, which moved a test's energy by under 0.2 meV. Where the carrier leaves its orbital on the defect, the difference of the two curves is extended as a straight line. Levels have Kumagai and Oba's correction (Phys. Rev. B 89, 195205), and count from that method's own band edges. The ions beyond the cell are added, as a second vibration that a point charge displaces, to the relaxation energies, Huang–Rhys factors, light, barriers and cross-sections. Cross-sections follow Alkauskas, Yan and Van de Walle (Phys. Rev. B 90, 075202), on each method's anharmonic curves. All take HSE06's electron–phonon coupling with the bands within 26 meV of the edge, uncorrected for the cell's charge, and a point charge's Sommerfeld factor at HSE06's harmonic mean mass. That analysis is by our own code. There is no spin–orbit coupling, dispersion term, vibrational entropy or narrowing of the gap by vibrations.", "lab_check": {"result": "This kind missed most of the marks that were set before it was compared with measurements. Only its levels passed. The figures are HSE06's, mostly for Si, Ge and GaN, and no gate oxide or silicon nitride was checked.", "levels": "Passed in HSE06 and DD-r²SCAN, and missed in the other two. 55 of 57 were found, and missed by 0.13 eV on average (10% of the gap), and by up to 0.67. DD-r²SCAN's missed by 0.13, HISS's by 0.18 and r²SCAN's by 0.28. Differences within a host missed by 0.14 eV, which is 90% of their mean size, though those over 0.2 eV had the right sign in 93% of pairs. The only three in oxides (Ga₂O₃ and ZnO) were all about 0.4 eV too shallow (34 to 71% of their depth). HSE06's gaps of GaN and AlN are 8% too narrow, and the other hybrids' 5 to 16% too wide. Oxides' gaps may be further off.", "relaxation_energies": "Missed. 20 were too large by 0.17 eV on average (53% of the measured mean), as an offset and not a factor, and the other hybrids' were larger still. In GaN about 0.07 eV of that comes from how the measured ones are defined. Changes within a host were good to 28%, and those over 0.1 eV had the right sign in 96% of pairs. Ten phonon energies were 37% too low, largely as they leave out the ions beyond the cell.", "light": "Missed. All 16 energies were too low, by 0.45 eV on average (17%; DD-r²SCAN's missed by 12% and HISS's by 11%) and by up to 1.3 in ZnO, though changes over 0.2 eV within a host all had the right sign. Ten widths in GaN were within 11% on average, but their order was unreliable.", "cross_sections": "Missed badly. 30 of 44 got a value. The 16 that release under three times their relaxation energy were off by a median factor of 10, and by up to 10⁵. The other 14 were off by a median factor of about 6,000, and by up to 10¹⁰ or more, nearly all too low, as were all 7 at attractive centres.", "barriers": "Missed. The cross-sections' own had a value for only 11, which missed by 0.02 eV on average, or as much as their size. Of the 16 classical barriers on the curves, 8 were under 0.1 eV, and the rest were 0.12 to 2.3 eV. So a high barrier or a small cross-section here doesn't show that the real capture is slow."}, "known_error": "A random sample, of 69 levels of 25 defects, was repeated in HSE06 in a cell about twice as large, at one k-point. In gaps over 2 eV the levels moved by 0.3% of the gap on average, the relaxation energies by 1.5% of their mean and the barriers by 5% of theirs. In narrower gaps those were 1.3%, 7% and 27%, the last mostly in a few cases. Cross-sections typically moved under twofold, but at worst by over 10⁵ (in Ge). By the later, fuller set of those repeats, about one in nine distances between the minima, and one in seven Huang–Rhys factors, moved by 10% or more. Searching 26 crossings in all coordinates changed their barriers by about 20% of their mean, and lowered 5 by over 0.1 eV. In a small cell, VASP's HSE06 repeated 172 sums of the two relaxation energies to 0.3% of their mean in the wider gaps, and to 0.5% in the narrower. In one more it ended in another electronic state, and was 55% higher. A barrier that rests on an extended curve is rough. Searching 61 defects again, with three times the random moves, found a lower state at 7 of their 183 stable charges (4%).", "definitions": "Q is the mass-weighted distance along the straight line from the higher charge's minimum (x = 0) to the lower's (x = 1). A charge's relaxation energy is its energy at the other's structure above its own minimum. Its phonon energy is from the cell's curvature along Q about that minimum, and its Huang–Rhys factor counts the phonons in its relaxation. A barrier on the curves is the least classical energy at which the two states meet, with the carrier at its band's edge. Tunnelling or a crossing off the line can make a real activation energy far lower, and a repulsive centre's field adds to it. Marcus's is (released − λ)²/4λ, for the mean relaxation energy λ, where the two are within twofold. A capture is inverted if it releases more than the final charge's relaxation energy. Light's energies are vertical ones, between the level and that band's edge. They're given where they lie in the gap and both charges keep the carrier on the defect, and don't show that it glows. A width is at half height, for a Gaussian. It takes one vibration along the line for all those in the cell, and so is narrower than they would give wherever soft and stiff ones both take part. A cross-section is for direct capture by many phonons alone, into one final structure, and is the coefficient over √(3kT/m), with the density-of-states mass. It leaves out capture through excited or hydrogen-like states, other vibrations, Auger capture and light, so a real one can be far larger. The carrier is taken to be in its band, though many oxides trap holes by themselves. A host's atom between the sites, with an empty site beside it, has sometimes just swung aside by about 1 Å, with its bonds whole. A small v is a vacancy.", "notes_with_values_in_HSE06_unless_they_name_another_method": ["In this host HSE06 traps a hole with no defect, about 0.11 eV from its band's edge. So a defect binds one only by as much as its level is deeper than that.", "Some of these results are doubtful; see the notes after them."], "band_gap_eV": {"HSE06": 5.72, "DD-r²SCAN": 6.58, "HISS": 6.58, "r²SCAN": 4.59}, "level_above_valence_band_eV": {"HSE06": 1.71, "DD-r²SCAN": 2.12, "HISS": 2.18, "r²SCAN": 1.04}, "distance_between_the_minima_u½Å": {"HSE06": 2.96, "DD-r²SCAN": 2.99, "HISS": 3.0, "r²SCAN": 2.72}, "longest_move_of_an_atom_Å": {"HSE06": 0.34, "DD-r²SCAN": 0.35, "HISS": 0.36, "r²SCAN": 0.32}, "part_of_each_relaxation_energy_from_ions_beyond_the_cell_eV": 0.28, "states": [{"charge": 0, "net_spin_μB": 1, "structure_in_HSE06": "One S lies between the sites, with 8 O at 2.37 to 3.00 Å and 4 Hf at 2.44 to 2.90 Å. One N lies on a 4-fold site of O, with 4 Hf at 2.10 to 2.20 Å and 4 O at 2.55 to 2.71 Å. A 3-fold site of O is empty, 1.02 Å from the S and 3.00 Å from the N. Those two atoms are 3.66 Å apart. Only an atom's twelve nearest neighbours are counted, and others may be as near as the last.", "relaxation_energy_eV": {"HSE06": 1.01, "DD-r²SCAN": 1.05, "HISS": 1.11, "r²SCAN": 0.81}, "phonon_energy_meV": {"HSE06": 29, "DD-r²SCAN": 30, "HISS": 31, "r²SCAN": 28}, "Huang_Rhys_factor": {"HSE06": 28.0, "DD-r²SCAN": 29.0, "HISS": 30.0, "r²SCAN": 23.0}}, {"charge": -1, "net_spin_μB": 0, "structure_in_HSE06": "One S lies 0.72 Å from a 3-fold site of O, with 4 Hf at 2.38 to 3.04 Å and 8 O at 2.67 to 3.02 Å. One N lies on a 4-fold site of O, with 4 Hf at 2.11 to 2.19 Å and 4 O at 2.55 to 2.71 Å. Those two atoms are 3.51 Å apart. Only an atom's twelve nearest neighbours are counted, and others may be as near as the last.", "relaxation_energy_eV": {"HSE06": 1.42, "DD-r²SCAN": 1.47, "HISS": 1.55, "r²SCAN": 1.2}, "phonon_energy_meV": {"HSE06": 34, "DD-r²SCAN": 35, "HISS": 36, "r²SCAN": 33}, "Huang_Rhys_factor": {"HSE06": 37.0, "DD-r²SCAN": 38.0, "HISS": 39.0, "r²SCAN": 31.0}}], "electron_capture": {"reaction": "N_O–S_O(0) + e⁻ → N_O–S_O(-1)", "centre": "neutral", "energy_released_eV": {"HSE06": 4.01, "DD-r²SCAN": 4.46, "HISS": 4.39, "r²SCAN": 3.54}, "barrier_on_the_curves_eV": {"HSE06": 1.01, "DD-r²SCAN": 1.31, "HISS": 1.11, "r²SCAN": 0.93}, "Marcus's_barrier_eV": {"HSE06": 1.6, "DD-r²SCAN": 2.04, "HISS": 1.76, "r²SCAN": 1.6}, "emitted_light_eV": {"HSE06": 2.59, "DD-r²SCAN": 2.99, "HISS": 2.84, "r²SCAN": 2.35}, "its_width_at_0_K_eV": {"HSE06": 0.6, "DD-r²SCAN": 0.61, "HISS": 0.63, "r²SCAN": 0.56}, "absorbed_light_that_frees_the_carrier_eV": {"HSE06": 5.02, "DD-r²SCAN": 5.51, "HISS": 5.5, "r²SCAN": 4.36}, "direct_multiphonon_cross_section_at_300_K_cm²": {"HSE06": "under 1e-24", "DD-r²SCAN": "under 1e-24", "HISS": "under 1e-24", "r²SCAN": 2.2e-24}, "in_HSE06": {"coupling_eV_per_u½Å": 0.021, "coupling_taken_at": "N_O–S_O(-1)", "Sommerfeld_factor_at_300_K": 1.0}}, "hole_capture": {"reaction": "N_O–S_O(-1) + h⁺ → N_O–S_O(0)", "centre": "attractive", "energy_released_eV": {"HSE06": 1.71, "DD-r²SCAN": 2.12, "HISS": 2.18, "r²SCAN": 1.04}, "barrier_rests_on_an_extended_curve_in": "HSE06, DD-r²SCAN and HISS", "barrier_on_the_curves_eV": {"HSE06": 0.22, "DD-r²SCAN": "0.3 to 0.5, by where the extension begins", "HISS": 0.6, "r²SCAN": 0.03}, "Marcus's_barrier_eV": {"HSE06": 0.05, "DD-r²SCAN": 0.15, "HISS": 0.14, "r²SCAN": 0.0}, "emitted_light_eV": {"HSE06": 0.7, "DD-r²SCAN": 1.07, "HISS": 1.07, "r²SCAN": 0.23}, "its_width_at_0_K_eV": {"HSE06": 0.43, "DD-r²SCAN": 0.44, "HISS": 0.45}, "absorbed_light_that_frees_the_carrier_eV": {"HSE06": 3.13, "DD-r²SCAN": 3.59, "HISS": 3.73, "r²SCAN": 2.24}, "doubts_on_the_cross_section": "An attractive centre often captures much faster through its hydrogen-like states. A value over 1.4e-14 cm² passes what s-wave scattering allows at 300 K, so it only shows that the capture is very fast.", "direct_multiphonon_cross_section_at_300_K_cm²": {"HSE06": 9.6e-16, "HISS": 4.5e-18, "r²SCAN": 3.7e-14}, "its_range_among_the_hybrids_in_decades": 2.3, "in_HSE06": {"coupling_eV_per_u½Å": 0.012, "coupling_taken_at": "N_O–S_O(0)", "Sommerfeld_factor_at_300_K": 15.0, "coefficient_at_300_K_cm³_per_s": 6.3e-09, "cross_section_cm²": {"150 K": 1e-15, "450 K": 1.2e-15}, "its_activation_energy_near_300_K_eV": 0.01}}, "agreement_between_methods": {"the_level_lies": {"in the gap's lower half": "HSE06, DD-r²SCAN, HISS and r²SCAN"}, "the_lower_barrier_on_the_curves_is": {"the hole's": "HSE06, HISS and r²SCAN"}, "the_electron's_capture_is": {"inverted": "HSE06, DD-r²SCAN, HISS and r²SCAN"}, "the_hole's_capture_is": {"inverted": "HSE06, DD-r²SCAN, HISS and r²SCAN"}, "range_of_λ_among_the_hybrids_as_percent_of_its_mean": 9}, "atoms_in_HSE06": {"orbital_that_takes_the_carrier": "By Löwdin's projections at x = 0.5 and one k-point, which can make like atoms differ, it has 51% on S1 (mostly p) and 16% on O1 (mostly p), and 3% on the half of the atoms that is furthest from the defect.", "bonds_and_near_distances_that_change_most_Å_from_0_to_-1": ["S1–O1 2.37 → 2.76", "Hf5–S1 2.901 → 2.542", "Hf7–S1 2.775 → 3.036", "Hf9–S1 3.499 → 3.643", "O7–Hf10 2.266 → 2.162", "Hf6–O2 2.247 → 2.343", "Hf8–O2 2.318 → 2.238"], "columns": "atom | place at x = 0, in Å from the defect's middle | move to x = 1, in Å | moments at x = 0 and 1, in μB | Bader charges likewise", "nearest_atoms": ["S1 | -1.11 -0.45 0.89 | -0.01 0.06 -0.33 | 0.49 0.00 | -0.77 -1.17", "N1 | 1.97 0.45 -0.89 | 0.00 0.00 0.00 | 0.00 0.00 | -1.79 -1.79", "Hf1 | 1.16 -1.11 0.26 | -0.03 -0.01 0.00 | 0.01 0.00 | 2.63 2.62", "Hf2 | 1.32 1.90 -2.28 | 0.00 -0.01 0.00 | 0.00 0.00 | 2.73 2.72", "Hf3 | 3.52 -0.61 -1.91 | -0.01 -0.01 0.01 | 0.00 0.00 | 2.71 2.71", "Hf4 | 3.08 1.50 0.68 | -0.02 -0.01 0.01 | 0.00 0.00 | 2.73 2.72", "Hf5 | -1.62 -0.70 -1.96 | 0.03 0.00 0.03 | 0.04 0.00 | 2.73 2.70", "Hf6 | -2.20 1.74 0.77 | 0.02 -0.01 0.04 | 0.03 0.00 | 2.67 2.66", "O1 | -1.38 1.03 2.72 | -0.07 0.09 0.12 | 0.25 0.00 | -1.24 -1.36", "O2 | -3.07 0.52 -0.91 | -0.11 0.00 -0.03 | 0.01 0.00 | -1.42 -1.41", "O3 | 0.12 -1.69 -1.55 | 0.04 -0.04 -0.07 | 0.02 0.00 | -1.36 -1.36", "O4 | 4.31 0.01 0.01 | 0.00 0.00 0.00 | 0.00 0.00 | -1.36 -1.36", "O5 | -0.14 -2.82 0.90 | 0.02 -0.02 0.01 | 0.03 0.00 | -1.34 -1.35", "O6 | 2.44 3.03 -0.69 | 0.00 0.00 0.00 | 0.00 0.00 | -1.41 -1.41", "Hf7 | -2.47 -0.66 3.30 | 0.03 0.06 -0.02 | 0.00 0.00 | 2.76 2.76", "O7 | -2.66 -2.20 -0.70 | -0.07 -0.08 -0.05 | 0.04 0.00 | -1.40 -1.41", "Hf8 | -4.24 -1.07 0.30 | 0.03 0.01 -0.03 | 0.00 0.00 | 2.77 2.77", "Hf9 | 0.45 1.96 2.89 | -0.06 -0.01 0.02 | 0.01 0.00 | 2.77 2.77", "Hf10 | -3.83 -3.25 -2.33 | 0.00 -0.01 0.00 | 0.00 0.00 | 2.77 2.77"]}, "curves_in_HSE06": {"columns": "x | Q in u½Å | the cell's energy in eV above its own minimum, of N_O–S_O(0) | of N_O–S_O(-1). Brackets mark a point that the curve leaves out, as one charge's electrons are changing their state there or before it, and a dash one that wasn't obtained.", "points": ["-1.52 | -4.51 | 2.600 | (6.988)", "-1.15 | -3.40 | 1.417 | 5.257", "-0.78 | -2.32 | 0.623 | 3.630", "-0.41 | -1.21 | 0.160 | 2.255", "0.00 | 0.00 | 0.000 | 1.135", "0.25 | 0.74 | 0.053 | 0.642", "0.50 | 1.48 | 0.205 | 0.288", "0.75 | 2.22 | 0.440 | 0.074", "1.00 | 2.96 | 0.728 | 0.000", "1.35 | 3.99 | (1.167) | 0.153", "1.68 | 4.98 | – | 0.626", "1.99 | 5.91 | – | 1.435", "2.29 | 6.80 | – | 2.644"]}, "repeats": {"HSE06_in_96_sites_at_one_k_point": {"level_above_valence_band_eV": 1.73, "distance_u½Å": 3.02, "relaxation_energies_eV": [1.03, 1.44], "barriers_eV": {"electron": 0.97}, "sum_of_that_cell's_own_two_relaxation_energies_at_those_structures_eV": {"HSE06 in our DFT code": 1.815, "HSE06 in VASP 6.6.1, at 600 eV": 1.823, "the RPA on HSE06's orbitals, in our DFT code, for which one k-point is rough, above all in a narrow gap": 1.807}}, "HSE06_in_288_sites_at_one_k_point": {"level_above_valence_band_eV": 1.72, "distance_u½Å": 3.08, "relaxation_energies_eV": [1.02, 1.43], "barriers_eV": {"electron": 0.98, "hole": "0.1 to 0.2, by where the extension begins"}, "cross_sections_at_300_K_cm²": {"electron": "under 1e-24"}}}, "host_crystal": {"primitive_cell_Å": ["5.1136 0.0000 -0.0068", "0.0000 5.1816 0.0000", "-0.8647 0.0000 5.2237"], "supercell_matrix": [[-1, 2, -1], [1, 2, 1], [2, -1, -1]], "nearest_image_Å": 12.4, "means_over_directions_in_r²SCAN": {"optical_permittivity": 4.55, "static_permittivity": 17.6, "mean_longitudinal_optical_phonon_meV": 83}, "masses_of_one_band_and_valley_in_HSE06": {"electron": {"density_of_states": 1.6, "harmonic_mean": 1.3}, "hole": {"density_of_states": 3.1, "harmonic_mean": 2.7}}}, "notes_on_the_results": {"notes_with_values_in_HSE06_unless_they_name_another_method": ["This N_O–S_O(0) lies 0.40 eV above the lowest that was found at that charge, and so is metastable. The level between the two charges' lowest states is at 2.11 eV from the valence band's edge.", "In N_O–S_O(0), S has left its site.", "N_O–S_O(0) is never the lowest charge (a negative U), by at least 0.82 eV: +1 and -1 are equal at 2.93 eV from the valence band's edge, though their lowest states and its own aren't all on one kind of site."]}, "run_times": ["HSE06 relaxation and search for lower electronic states in our DFT code, 4 runs (144 atoms): 32 to 42 s each on one H100.", "HSE06 in our DFT code: both charges' relaxations, the points of both curves, and the searches for lower electronic states, 3 runs (96 to 288 atoms): 136 to 882 s each on one H100.", "HSE06 relaxation of the perfect supercell, and band edges in the primitive cell, in our DFT code, 3 runs (96 to 288 atoms): 12 to 42 s each on one H200.", "HSE06 electron–phonon couplings with the band edges in our DFT code, 2 runs (144 to 288 atoms): 175 to 752 s each on one H100.", "DD-r²SCAN in our DFT code: both charges' relaxations, the points of both curves, and the searches for lower electronic states (144 atoms): 335 s on one H100.", "DD-r²SCAN relaxation of the perfect supercell, and band edges in the primitive cell, in our DFT code (144 atoms): 17 s on one H200.", "HISS in our DFT code: both charges' relaxations, the points of both curves, and the searches for lower electronic states (144 atoms): 338 s on one H100.", "HISS relaxation of the perfect supercell, and band edges in the primitive cell, in our DFT code (144 atoms): 49 s on one H200.", "r²SCAN in our DFT code: both charges' relaxations, the points of both curves, and the searches for lower electronic states (144 atoms): 1,242 s on 32 vCPUs (AMD EPYC 9755).", "r²SCAN relaxation of the perfect supercell, and band edges in the primitive cell, in our DFT code (144 atoms): 20 s on 32 vCPUs (AMD EPYC).", "two points in the RPA on HSE06's orbitals in our DFT code, in the small cell, 2 runs (96 atoms): 304 to 2,191 s each on one H100."]}